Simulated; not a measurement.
{"formula": "C13H11ClCuN3", "space_group": "Cmc2_1", "property": "relaxed structure and formation energy", "method": {"name": "r²SCAN+rVV10", "program": "dft", "known_error": "On molecular and organic crystals with hydrogen in our tests, none with a Hubbard U, it put 14 formation energies 0.1 eV per atom below their measured enthalpies, and made volumes 5% too small, on average. Its competing phases and elements may have used any of our builds. Put on one zero, their energies agreed within 0.13 meV per atom in nine of ten, but about one magnetic run in fifty ended in another state."}, "notes": ["The hull is built from a list of measured and predicted phases of these elements, in the same method. Most of those were relaxed by a learned potential and then loosely by DFT, which in a few left the potential's cell as it was.", "In our tests the cohesive energies of 22 transition metals missed by 0.4 eV per atom on average, and a compound carries its elements' errors in proportion.", "The formation energy leaves out zero-point energy, which matters with so much hydrogen, and in our tests those of compounds rich in N–H bonds lay 0.06 to 0.19 eV per atom below their measured enthalpies.", "An organic compound can lie far above the hull and still keep, since its bonds change only over high barriers.", "The groups are judged by their atoms' distances, and leave out bonds to metals.", "A label such as C1 counts that element's sites, in the structure's order.", "The formation energy is relative to fcc Cu, graphite, N₂ molecules, H₂ molecules and Cl₂ molecules.", "Our list of phases has no other structure of this formula, so none was compared.", "r²SCAN binds monovalent Cu in halides too weakly against divalent Cu and the metal, by 0.3 to 0.5 eV for each Cu atom in our tests against measurement. So it makes the real CuCl, CuBr and CuI unstable, and halides with less Cu too stable.", "r²SCAN+rVV10 puts Cu's and Ag's filled d levels too high, so such a compound's gap is typically 0.6 to 1.1 eV too narrow, and can close."], "values": {"formation_energy_eV_per_atom": -0.092, "energy_above_hull_meV_per_atom": 166, "cohesive_energy_eV_per_atom": 5.12, "band_gap_eV": 1.5, "gap_is_direct": true, "least_direct_gap_eV": 1.5, "density_g_per_cm3": 1.8, "volume_Å3_per_atom": 9.78, "magnetic_order": "none", "covalent_groups_of_non_metals_per_formula_unit": {"C13H11N3": 1}, "dimensions_of_bonding": 1, "is_polar": true, "nearest_neighbours_Å": {"N–H": 1.01, "C–H": 1.09, "C–C": 1.36, "C–N": 1.36, "Cu–N": 1.87, "Cu–Cl": 2.1}, "neighbours": {"Cu": "1 N at 1.87 Å and 2 Cl at 2.10 and 2.73 Å [CuNCl₂, flat, with angles of 87, 102 and 172°]", "C1, C4, C5 and C6": "1 H at 1.09 Å and 2 C at 1.36 to 1.43 Å (C–C–C 120 to 121°)", "C2 and C7": "1 N at 1.36 Å and 2 C at 1.39 to 1.44 Å", "C3": "3 C (1 at 1.39, 1 at 1.42 and 1 at 1.44 Å)", "N1": "2 C at 1.36 Å (120° apart) and 1 Cu at 1.87 Å", "N2": "2 H at 1.01 Å (114° apart) and 1 C at 1.36 Å", "H1, H4, H5 and H6": "1 C at 1.09 Å", "H2": "1 N at 1.01 Å, facing 1 Cl at 2.37 Å (N–H···Cl 157°)", "H3": "1 N at 1.01 Å", "Cl": "2 Cu at 2.10 and 2.73 Å (129° apart)"}, "shortest_distances_of_other_pairs_Å": {"Cu–C": 2.81}, "lowest_mixture_of_other_formulas": [{"formula": "C", "share_of_atoms": 0.44}, {"formula": "NH3", "space_group": "P2_13", "share_of_atoms": 0.276, "formation_energy_eV_per_atom": -0.365, "structure_is_from": "the Materials Project"}, {"formula": "NH4Cl", "space_group": "P-43m", "share_of_atoms": 0.207, "formation_energy_eV_per_atom": -0.706, "structure_is_from": "the Materials Project"}, {"formula": "CH4", "space_group": "I-43m", "share_of_atoms": 0.043, "formation_energy_eV_per_atom": -0.258, "structure_is_from": "the Materials Project"}, {"formula": "Cu", "share_of_atoms": 0.035}], "energy_above_that_mixture_meV_per_atom": 166}, "structure": {"cell": {"a": 13.833, "b": 11.519, "c": 7.121}, "sites": [["Cu", "4a", 0, 0.1105, 0.0022], ["C", "4a", 0, 0.4906, 0.2332], ["C", "8b", 0.0852, 0.3202, 0.1176], ["C", "8b", 0.0874, 0.4351, 0.196], ["C", "8b", 0.1724, 0.263, 0.0785], ["C", "8b", 0.1789, 0.4867, 0.2321], ["C", "8b", 0.2371, 0.0699, 0.6915], ["C", "8b", 0.2392, 0.1837, 0.6115], ["N", "4a", 0, 0.2661, 0.0797], ["N", "8b", 0.1537, 0.2384, 0.5751], ["H", "4a", 0, 0.4219, 0.7903], ["H", "8b", 0.0964, 0.1861, 0.5489], ["H", "8b", 0.157, 0.3093, 0.4917], ["H", "8b", 0.1699, 0.1766, 0.0172], ["H", "8b", 0.1676, 0.0297, 0.7197], ["H", "8b", 0.1805, 0.4268, 0.7925], ["Cl", "4a", 0, 0.054, 0.3749]], "relaxed_in": "r²SCAN+rVV10", "before_relaxation": {"source": "a measured one from the Crystallography Open Database", "space_group": "Cmc2_1", "cell": {"a": 13.979, "b": 11.531, "c": 7.444}, "sites": [["Cu", "4a", 0, 0.1138, 0], ["C", "4a", 0, 0.4935, 0.2359], ["C", "8b", 0.0865, 0.3312, 0.1142], ["C", "8b", 0.0868, 0.4403, 0.1995], ["C", "8b", 0.1707, 0.2722, 0.068], ["C", "8b", 0.1779, 0.4919, 0.2375], ["C", "8b", 0.2401, 0.0636, 0.6915], ["C", "8b", 0.2438, 0.1732, 0.6085], ["N", "4a", 0, 0.2785, 0.0785], ["N", "8b", 0.1572, 0.2272, 0.566], ["H", "4a", 0, 0.4205, 0.795], ["H", "8b", 0.0945, 0.1865, 0.5895], ["H", "8b", 0.1578, 0.3072, 0.511], ["H", "8b", 0.1691, 0.1879, 0.0038], ["H", "8b", 0.1715, 0.0235, 0.7195], ["H", "8b", 0.1812, 0.4242, 0.8035], ["Cl", "4a", 0, 0.0484, 0.3669]]}}, "measured": ["Measured at 298 K: a = 13.979 Å, b = 11.531 Å and c = 7.444 Å (Shemchuk et al., RSC Advances, 2020; COD 7239748). The relaxed volume is 5.4% smaller. In the measured cell, the relaxed fractional coordinates put every atom but H within 0.15 Å of its measured place, and every H within 0.33 Å. A measured place of H is often rough, above all where it was found with X-rays, which hardly see H and put it too near the atom that it is bonded to. One Cu atom's nearest N in the measured crystal lies at 1.99 Å, and in the relaxed one those two lie 1.88 Å apart. Either the calculation or the measurement may be at fault, since published coordinates are often much less sure than the cell."], "notes_on_the_results": {"notes": ["DFT reaches this structure both by itself and after a learned potential has taken the relaxation's first steps. No distortion of lower symmetry was looked for, except any that an order of spins or orbitals brings, so the crystal may be unstable against one.", "Its volume ends 5% smaller than in the measured structure from which it began. The calculation leaves out thermal and zero-point expansion.", "Through its 1 N and 2 Cl, Cu shares corners with 2 Cu (Cu–Cl–Cu 129°). That count leaves out C.", "The strongest bonds, judged by their lengths, form chains, and the shortest contact between those is H–Cl at 2.37 Å. Between atoms other than H it is N–Cl at 3.33 Å.", "No moments survive from a start with parallel spins.", "The band gap is direct, at a point near k = (0.5, 0, 0). The valence bands are as high at the zone-boundary point k = (1, 0, 0), to within 0.01 eV. Here k is in the reciprocal axes of the conventional cell."]}, "run_times": {"relaxation_and_ground_state": ["The learned potential PET-MAD, first guess at the structure, which DFT may not use (58 atoms): 24 s on 4 vCPUs (AMD EPYC).", "r²SCAN+rVV10 single point, 2 runs (58 atoms, 3×3×3 k-mesh, spin-polarised): 25 to 30 s each on 16 vCPUs (AMD EPYC).", "r²SCAN+rVV10 relaxation, 4 runs (58 atoms): from 18 s (16 k-points, 2 steps) to 46 s (3×3×3 k-mesh, 12 steps) on 16 vCPUs (AMD EPYC), summing to 1.9 min.", "r²SCAN+rVV10 single point with band energies, 2 runs (58 atoms, 16 k-points): 19 s (bands at 23 k-points) and 29 s (bands at 47 k-points) on 16 vCPUs (AMD EPYC).", "Together these used 59 vCPU-minutes."]}}